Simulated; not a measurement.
{"formula": "Cd3ZnBr8", "space_group": "R-3m", "property": "electric field gradients and quadrupole couplings", "method": {"name": "r²SCAN+rVV10", "program": "dft", "known_error": "In our tests on 74 crystals, 83 quadrupole couplings of various elements lay typically 10% from the measured ones, and within 25% four times in five, though small ones can be far off."}, "notes": ["The gradients are for atoms at rest. Vzz is the tensor's principal value of largest size. A coupling is the size of eQVzz/h, for the isotope's tabulated quadrupole moment Q (Stone, IAEA, INDC(NDS)-0833, 2021). A site's number counts its element's sites in the structure's order.", "The remaining notes are on the crystal's structure and ground state.", "The gap of a halide in r²SCAN+rVV10 is typically 25 to 35% too narrow, by our tests."], "caution": "Some of these results are doubtful; see the notes after them.", "structure": {"cell": {"a": 7.847, "c": 18.841}, "sites": [["Cd", "9d", 0.5, 0, 0.5], ["Zn", "3b", 0, 0, 0.5], ["Br", "6c", 0, 0, 0.2503], ["Br", "18h", 0.1589, 0.8411, 0.5811]], "relaxed_in": "r²SCAN+rVV10", "starting_structure": "a calculated one from the Alexandria database"}, "values": {"sites": {"Cd": {"Vzz_1e21_V_per_m2": 1.6, "asymmetry": 0.16}, "Zn": {"Vzz_1e21_V_per_m2": 0.123, "asymmetry": 0.0, "isotope": "67Zn", "quadrupole_coupling_size_MHz": 0.362, "highest_NQR_line_MHz": 0.109}, "Br1": {"Vzz_1e21_V_per_m2": -2.43, "asymmetry": 0.0, "Vzz_axis": "along c", "isotope": "79Br", "quadrupole_coupling_size_MHz": 18.2, "highest_NQR_line_MHz": 9.08}, "Br2": {"Vzz_1e21_V_per_m2": 5.43, "asymmetry": 0.93, "Vzz_axis": "at 31° to its shortest bond (to Zn)", "isotope": "79Br", "quadrupole_coupling_size_MHz": 40.5, "highest_NQR_line_MHz": 23.0}}}, "ground_state": {"method": "r²SCAN+rVV10", "program": "dft", "energy_above_hull_meV_per_atom": 18, "magnetic_order": "none"}, "notes_on_the_results": {"notes": ["By Löwdin's projections, Br1's p orbital along the axis of Vzz holds 1.88 electrons, and the two across it 1.86 each on average; Br2's p orbital along the axis of Vzz holds 1.84 electrons, and the two across it 1.88 each on average. These counts move charge from anions to cations, so they compare only between sites with like neighbours, and to about 0.03 electron. In our tests an imbalance of under 0.2 electron followed the gradient poorly.", "Where the asymmetry is near 1, Vzz's sign and axis say little."]}, "run_times": {"this_property": ["r²SCAN+rVV10 single point with electric field gradients (12 atoms, 5×5×5 k-mesh): 21 s on 4 vCPUs (Intel Xeon).", "r²SCAN+rVV10 single point (12 atoms, 5×5×5 k-mesh): 29 s on 4 vCPUs (Intel Xeon).", "Together these used 3.3 vCPU-minutes."]}}